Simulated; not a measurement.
{"formula": "Sm3ReO8", "space_group": "P2_1/c", "property": "electric field gradients and quadrupole couplings", "method": {"name": "r²SCAN", "program": "our DFT code", "known_error": "In our tests on 74 crystals, 83 quadrupole couplings of various elements lay typically 10% from the measured ones, and within 25% four times in five, though small ones can be far off."}, "notes": ["The gradients are for atoms at rest. Vzz is the tensor's principal value of largest size. A coupling is the size of eQVzz/h, for the isotope's tabulated quadrupole moment Q (Stone, IAEA, INDC(NDS)-0833, 2021). A site's number counts its element's sites in the structure's order. The gradients are calculated with harder PAW data than usual, which can change the gradients at elements other than Re by about a tenth.", "Spin–orbit coupling is left out, which can move the gradients at and beside Re. In our tests it moved some heavy elements' by next to nothing, and Bi's in Bi₂Se₃ by over half.", "Any hyperfine field from the 4f moments of Sm is left out.", "The remaining notes are on the crystal's structure and ground state.", "Sm is calculated as trivalent, with its 4f electrons held in the core, so their moment and levels are left out. Its PAW file is pslibrary's, regenerated with an added f projector that was set by agreement with VASP.", "Sm's empty 4f level may really lie below the conduction band, and narrow the gap.", "The gap in r²SCAN is usually too narrow, unless a real 4f level lies inside it.", "The ground state's values with spin–orbit coupling are our DFT code's without it, plus the changes that VASP finds in r²SCAN, since our DFT code can't add it with our PAW files that hold 4f electrons in the core."], "caution": "Some of these results are doubtful; see the notes after them.", "values": {"sites": {"Sm1": {"Vzz_1e21_V_per_m2": null}, "Sm2": {"Vzz_1e21_V_per_m2": null}, "Sm3": {"Vzz_1e21_V_per_m2": null}, "Re": {"Vzz_1e21_V_per_m2": 11.8, "asymmetry": 0.54, "Vzz_axis": "at 78° to its shortest bond (to O)", "isotope": "187Re", "quadrupole_coupling_size_MHz": 553, "highest_NQR_line_MHz": 158}, "O1": {"Vzz_1e21_V_per_m2": 2.7, "asymmetry": 0.29, "isotope": "17O", "quadrupole_coupling_size_MHz": 1.67, "highest_NQR_line_MHz": 0.494}, "O2": {"Vzz_1e21_V_per_m2": 1.5, "asymmetry": 0.59, "isotope": "17O", "quadrupole_coupling_size_MHz": 0.926, "highest_NQR_line_MHz": 0.262}, "O3": {"Vzz_1e21_V_per_m2": -2.22, "asymmetry": 0.95, "isotope": "17O", "quadrupole_coupling_size_MHz": 1.38, "highest_NQR_line_MHz": 0.367}, "O4": {"Vzz_1e21_V_per_m2": -1.04, "asymmetry": 0.93, "isotope": "17O", "quadrupole_coupling_size_MHz": 0.645, "highest_NQR_line_MHz": 0.173}, "O5": {"Vzz_1e21_V_per_m2": -1.36, "asymmetry": 0.58, "isotope": "17O", "quadrupole_coupling_size_MHz": 0.842, "highest_NQR_line_MHz": 0.239}, "O6": {"Vzz_1e21_V_per_m2": -3.64, "asymmetry": 0.04, "isotope": "17O", "quadrupole_coupling_size_MHz": 2.25, "highest_NQR_line_MHz": 0.675}, "O7": {"Vzz_1e21_V_per_m2": 2.79, "asymmetry": 0.8, "isotope": "17O", "quadrupole_coupling_size_MHz": 1.73, "highest_NQR_line_MHz": 0.472}, "O8": {"Vzz_1e21_V_per_m2": -1.69, "asymmetry": 0.94, "isotope": "17O", "quadrupole_coupling_size_MHz": 1.05, "highest_NQR_line_MHz": 0.28}}}, "structure": {"cell": {"a": 7.341, "b": 6.1, "c": 14.688, "beta": 110.89}, "sites": [["Sm", "4e", 0.0966, 0.2402, 0.2011], ["Sm", "4e", 0.1614, 0.2017, 0.446], ["Sm", "4e", 0.3955, 0.6876, 0.3338], ["Re", "4e", 0.321, 0.7451, 0.0906], ["O", "4e", 0.0915, 0.6983, 0.9825], ["O", "4e", 0.1462, 0.0285, 0.8407], ["O", "4e", 0.1698, 0.6522, 0.1689], ["O", "4e", 0.1859, 0.5287, 0.827], ["O", "4e", 0.2515, 0.0415, 0.0957], ["O", "4e", 0.3769, 0.0486, 0.5896], ["O", "4e", 0.4714, 0.2043, 0.7895], ["O", "4e", 0.4745, 0.699, 0.5211]], "relaxed_in": "r²SCAN", "starting_structure": "a measured one from the Crystallography Open Database"}, "ground_state": {"method": "r²SCAN", "program": "our DFT code", "energy_above_hull_meV_per_atom": 0, "magnetic_order_without_4f_moments": "none"}, "notes_on_the_results": {"notes": ["In 10²¹ V/m², Vzz comes out as +11.2 (asymmetry 0.43) at Sm1, −18.7 (asymmetry 0.22) at Sm2 and −21.1 (asymmetry 0.55) at Sm3. That isn't given as a value, since the 4f electrons are frozen as a round shell, which leaves out their own gradient.", "By Löwdin's projections, Re's d orbitals hold 4.49 electrons, and dxy + dx²−y² − (dxz + dyz)/2 − dz² is +0.03, with z along the axis of Vzz. These counts move charge from anions to cations, so they compare only between sites with like neighbours, and to about 0.03 electron. A positive imbalance makes Vzz more positive, but uneven p orbitals, which aren't counted, often outweigh it.", "Where the asymmetry is near 1, Vzz's sign and axis say little.", "The remaining notes are on the crystal's structure and ground state.", "Learned potentials relaxed some other structures of this formula and put them higher, and DFT didn't calculate them, so one may still be lower."]}, "run_times": {"this_property": ["Our DFT code, r²SCAN single point with electric field gradients (48 atoms, 60 k-points, 800 eV cutoff): 37 s on 16 vCPUs (AMD EPYC).", "Our DFT code, r²SCAN single point (48 atoms, 60 k-points): 38 s on 16 vCPUs (AMD EPYC).", "Together these used 20 vCPU-minutes."]}}